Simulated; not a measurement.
{"formula": "TiCuGa", "space_group": "Immm", "property": "plasma frequency and Fermi velocity", "method": {"name": "r²SCAN", "program": "The DFT code and BoltzTraP2 26.3.1", "known_error": "In our tests on 28 metals, its plasma frequencies missed the measured ones by 13% in the median and were mostly too high, most of all in the magnets Fe and FeSn, at 1.7 and 2.6 times the measured."}, "notes": ["BoltzTraP2 interpolated the bands from 946 irreducible k-points. The sums over the Fermi surface are at 300 K, without spin–orbit coupling, averaged over magnetic domains. The plasma frequency is Drude's, unscreened. All electrons are taken to have one mean free path λ, which isn't calculated. Correlations that make electrons heavier are left out.", "These are the figures of the magnetic order that is given, and can change much with that order.", "The remaining notes are on the crystal's structure and ground state.", "r²SCAN can give a metal moments that are too large, or that the real one lacks, and can choose the wrong order."], "caution": "The crystal's structure or ground state is in some doubt; see the notes after the results.", "values": {"plasma_frequency_eV": 3.15, "rms_fermi_velocity_1e5_m_per_s": 3.12, "resistivity_times_mean_free_path_1e-16_ohm_m2": 16.7, "lowest_plasma_frequency_eV": 2.08, "highest_plasma_frequency_eV": 4.42, "resistivity_times_mean_free_path_along_best_axis_1e-16_ohm_m2": 9.25, "resistivity_times_mean_free_path_along_worst_axis_1e-16_ohm_m2": 32.8}, "structure": {"cell": {"a": 4.138, "b": 5.731, "c": 7.279}, "sites": [["Ti", "4g", 0, 0.2559, 0], ["Cu", "4i", 0, 0, 0.3351], ["Ga", "4j", 0.5, 0, 0.1705]], "relaxed_in": "r²SCAN", "starting_structure": "a calculated one from the Alexandria database"}, "ground_state": {"method": "r²SCAN", "program": "dft", "energy_above_hull_meV_per_atom": 37, "magnetic_order": "antiferromagnetic"}, "notes_on_the_results": {"notes": ["The plasma frequency is 4.42 eV along b, 2.44 along c and 2.08 along a, with a root mean square of 3.15. On their own k-mesh, these sums have 0.56 states per eV and atom at the Fermi level.", "The resistivity times λ is 9.25 × 10⁻¹⁶ Ω m² along b, 24.4 along c and 32.8 along a, with a harmonic mean of 16.7.", "The remaining notes are on the crystal's structure and ground state.", "The crystal lies 37 meV per atom above another structure of this formula, one built by analogy with a form of HfCuGa, in space group P6_3/mmc."]}, "run_times": {"this_property": ["r²SCAN single point with band energies, 6 runs (12 atoms, 576 k-points, spin-polarised): from 48 s (bands at 140 k-points) to 1.7 min (bands at 473 k-points) on 16 vCPUs (Intel Xeon), summing to 7.3 min.", "BoltzTraP2, band interpolation and Boltzmann transport, 3 runs (12 atoms, 14 bands): from 5 s (140 irreducible k-points) to 8 s (946 irreducible k-points) on 4 vCPUs (Intel Xeon), summing to 19 s.", "Together these used 2.0 vCPU-hours."]}}